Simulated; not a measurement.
{"formula": "RbCu2VS4", "space_group": "Ama2", "property": "point defect", "of": {"defect": "interstitial H"}, "method": {"name": "r²SCAN supercell at one k-point, searched from several starting structures in PBEsol, corrected for its size, and set against HSE06's band edges", "program": "VASP 6.6.1, with our DFT code for the band edges and the permittivity, and pydefect 0.10.1 for the correction"}, "notes": ["Charges from +1 to −1 were calculated, in a supercell of 64 atoms whose images lie 12.1 Å apart. There, at one mean-value k-point, away from Γ, VASP relaxed twelve defect structures with PBEsol, and then, with r²SCAN, the best at each charge that the defect held. A relaxation stops, often at its first step in the second functional, once it is predicted to gain under 4 meV more in the first or 8 meV in the second, and that gain is counted. One that runs out of steps may have up to 50 meV left. The size correction (after Kumagai and Oba) uses a static permittivity of 7.5 to 8.7 by axis.", "H₂ is taken as no richer than at 1000 K and 1 bar, and all else is at 0 K. Steam and hydrogen's other gaseous compounds are counted only as solids at 0 K, so in a crystal that hydrogen reduces easily the true formation energy is higher.", "Only its likeliest places were calculated, so a lower one may have been missed. Only the nearest neighbours are listed, so longer bonds may be left out.", "The remaining notes are on the crystal's structure and ground state.", "r²SCAN puts Cu's and Ag's filled d levels too high, so such a compound's gap is typically 0.6 to 1.1 eV too narrow, and can close."], "caution": "Some of these results are doubtful; see the notes after them.", "values": {"host_band_gap_eV": 2.15, "stable_charges": [1, 0], "transition_levels": [{"charges": "+1/0", "above_valence_band_eV": 0.96, "below_conduction_band_eV": 1.18}], "formation_energy_with_fermi_level_at_valence_band_top_eV": {"+1": 0.55, "0": 1.51, "-1": 3.73}, "formation_energy_with_fermi_level_in_mid_gap_eV": 1.51, "growth_for_these_energies": {"favours_the_defect": "most", "chemical_potentials_from_elements_at_0_K_eV": {"H": -0.71}, "in_equilibrium_with": ["H₂ gas at 1000 K and 1 bar"]}, "unpaired_electrons": {"+1": 0, "0": 1}, "capture_of_a_carrier": {"charge_before": 1, "captures": "electron", "zero_phonon_line_eV": 1.18, "relaxation_energy_eV": 0.26, "mean_phonon_energy_meV": 85, "huang_rhys_factor": null, "classical_barrier_to_nonradiative_capture_eV": 0.84, "emission_peak_if_radiative_eV": 0.93, "emission_width_at_300_K_eV": 0.36}}, "structure": {"cell": {"a": 7.404, "b": 18.397, "c": 5.391}, "sites": [["Rb", "4b", 0.25, 0.1826, 0], ["Cu", "4a", 0, 0, 0.2629], ["Cu", "4b", 0.25, 0.396, 0.2464], ["V", "4b", 0.25, 0.3934, 0.7468], ["S", "4b", 0.25, 0.2991, 0.5096], ["S", "4b", 0.25, 0.4927, 0.5137], ["S", "8c", 0.0095, 0.3942, 0.9814]], "relaxed_in": "r²SCAN", "starting_structure": "a measured one from the Crystallography Open Database"}, "ground_state": {"method": "r²SCAN", "program": "our DFT code", "energy_above_hull_meV_per_atom": 0, "magnetic_order": "none"}, "notes_on_the_results": {"notes": ["Aligned by the mean electrostatic potential, HSE06's valence-band top lies 0.53 eV below r²SCAN's, and its conduction-band bottom 0.34 eV above r²SCAN's, whose gap is 1.28 eV with the supercell's settings. Unless it is said below, a deep level stays put while those edges move, so its depth changes by that edge's shift.", "No negative state was found to be stable in the gap (though the crossing (0/−1) lies only 0.07 eV inside the conduction band).", "At a charge of +1, it has 1 S at 1.33 Å. At a charge of 0, with one unpaired electron and 80% of the atoms' spin on one V, it has 1 S at 1.34 Å.", "At a charge of −1 it or the atoms near it can rearrange, but the best such structure that was found misses being stable by 0.07 eV where it comes nearest: it has 1 V at 1.62 Å.", "At a charge of +1 the defect can capture an electron from the conduction-band bottom, which frees 1.18 eV. The atoms then move, by 2.5 amu^½ Å in mass-weighted distance, and give 0.26 eV to phonons, so the emission peaks at 0.93 eV. Of that relaxation, 0.10 eV is the correction for the cell's size, mostly for the ions' polarisation beyond it. The motion and its forces are only those within the cell. By the forces that set off that motion, the phonons' mean energy is 85 meV, and so the Huang–Rhys factor is 3.0. That makes the band 0.35 eV wide at half its height in the cold, and 0.36 eV at 300 K. The two states' parabolas cross 0.84 eV up, which is the classical barrier to capture without light. Any error in HSE06's gap passes into these energies. Stiff modes rule the phonons' mean energy, and far softer ones the atoms' motion, so that Huang–Rhys factor can't be trusted. In our tests in GaN, this method's emission peaks were 0.15 to 0.9 eV too low."], "on_the_method": {"known_error": "This sort of defect wasn't checked systematically, but donors' levels deeper than 0.1 eV were 0.4 eV from measured ones on average, and anion vacancies' 0.6 eV; formation energies were 0.5 eV off for Schottky and Frenkel pairs, nearly all in halides, and a like calculation of neutral oxygen vacancies was 0.8 eV off."}}, "run_times": {"this_property": ["Our DFT code, r²SCAN single point (16 atoms, 36 k-points): 36 s on 4 vCPUs (Intel Xeon Platinum 8259CL).", "Our DFT code, HSE06 single point with band energies (16 atoms, 48 k-points, bands at 1 k-point): 4.1 min on 16 vCPUs (AMD EPYC).", "Our DFT code, r²SCAN single point with band energies (16 atoms, 48 k-points, bands at 4 k-points): 18 s on 4 vCPUs (AMD EPYC).", "Our DFT code, r²SCAN DFPT Γ-point phonons, permittivity and Born charges with their ground state (16 atoms, 72 k-points, further k-points of its own for the field's response): 4.0 min on 4 vCPUs (AMD EPYC 9R45).", "pydefect, finite-size charge corrections, 13 runs: 2 to 3 s each on 4 vCPUs (AMD EPYC), summing to 28 s.", "Its runs, timed or not, include those on the perfect crystal, and any on an element, but not those behind its hull of competing phases."]}}